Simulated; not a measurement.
{"formula": "MgIr6P4", "space_group": "P-6m2", "property": "orbital make-up of the electronic states", "method": {"name": "r²SCAN, with Löwdin's projections of the states", "program": "our DFT code", "known_error": "In our tests on 61 crystals, our DFT code and VASP agreed within 0.05 eV on a centre and 1 point on a share nine times in ten, but another choice of orbitals often changes a share by 10 to 60% of itself, and typically moves a centre by 0.1 eV, or by 0.3 for an early metal's d and 0.7 for a metal's p."}, "notes": ["Our DFT code projects the states on free atoms' orbitals, made orthogonal by Löwdin's method, and our own script averages over energy, so counts and shares are approximate.", "A shell's centre is the mean energy of the middle 80% of its filled states, over all its element's atoms, and its marks are the means around their 10% and 90% points. Its count includes its share of the bonds, so a formally empty shell has one too.", "Energies are from the Fermi level, and states are counted down to −12 eV, or −17 for P 3p. A shell may have gaps between its marks, so its centre is a mean and needn't be a level. Weight in a distant band can pull a mark far out, and the centre too.", "Densities of states are of both spins, and are converged to about 5%, except beside narrow peaks and in dips. Those at the Fermi level are averaged over about 0.1 eV, so beside a steep edge they take in its tail.", "The rest of the states lies in shells that aren't named, such as most elements' outer s, or in no orbital, as between the atoms. Most metals' empty p shells aren't projected on, so their neighbours' counts and shares take in part of that weight.", "These states are calculated without spin–orbit coupling, which would split Ir 5d."], "structure": {"cell": {"a": 7.008, "c": 3.649}, "sites": [["Mg", "1a", 0, 0, 0], ["Ir", "3j", 0.5311, 0.4689, 0], ["Ir", "3k", 0.1896, 0.8104, 0.5], ["P", "1c", "1/3", "2/3", 0], ["P", "3k", 0.8146, 0.1854, 0.5]], "relaxed_in": "r²SCAN", "starting_structure": "a calculated one from the Alexandria database"}, "values": {"filled_shells": {"Ir 5d": {"electrons_per_atom": 7.9, "centre_eV": -3.96, "lower_mark_eV": -7.2, "upper_mark_eV": -1.4}, "P 3p": {"electrons_per_atom": 3.5, "centre_eV": -6.43, "lower_mark_eV": -8.9, "upper_mark_eV": -2.5}}, "states_at_the_fermi_level_per_eV_per_atom": 0.43, "mean_states_per_eV_per_atom_in_ranges_from_the_fermi_level": {"−1.5 to 0 eV": 0.37, "−0.3 to 0 eV": 0.39, "0 to 0.3 eV": 0.47, "0 to 1.5 eV": 0.38}, "shares_at_the_fermi_level_percent": {"Ir 5d": 72, "P 3p": 17, "the rest": 11}, "states_at_the_fermi_level_per_eV_per_atom_of_its_element": {"Ir 5d": 0.58, "P 3p": 0.2}}, "ground_state": {"method": "r²SCAN", "program": "our DFT code", "energy_above_hull_meV_per_atom": 113, "magnetic_order": "none"}, "notes_on_the_results": {"notes": ["Within 1.5 eV of the Fermi level the density of states, per eV and atom and averaged over about 0.1 eV, is highest (0.62) at +0.35 eV. It stays above half of that from −0.47 to +0.53 eV. Within 1.5 eV of the Fermi level it is lowest (0.14) at +1.00 eV."]}, "run_times": {"this_property": ["Our DFT code, r²SCAN single point with density of states (11 atoms, 360 k-points, 2,178-point k-mesh for the density of states): 23 s on 16 vCPUs (AMD EPYC)."]}}